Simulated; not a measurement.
{"formula": "Sr6In2O", "space_group": "Fm-3m", "property": "plasma frequency and Fermi velocity", "method": {"name": "r²SCAN", "program": "The DFT code and BoltzTraP2 26.3.1", "known_error": "In our tests on 28 metals, its plasma frequencies missed the measured ones by 13% in the median and were mostly too high, most of all in the magnets Fe and FeSn, at 1.7 and 2.6 times the measured."}, "notes": ["BoltzTraP2 interpolated the bands from 165 irreducible k-points. The sums over the Fermi surface are at 300 K, without spin–orbit coupling. The plasma frequency is Drude's, unscreened. All electrons are taken to have one mean free path λ, which isn't calculated. Correlations that make electrons heavier are left out.", "These are the figures of the magnetic order that is given, and can change much with that order.", "The remaining notes are on the crystal's structure and ground state.", "r²SCAN can give a metal moments that are too large, or that the real one lacks, and can choose the wrong order."], "values": {"plasma_frequency_eV": 2.47, "rms_fermi_velocity_1e5_m_per_s": 3.36, "resistivity_times_mean_free_path_1e-16_ohm_m2": 33.0, "spin_polarisation_of_current_percent": -14}, "structure": {"cell": {"a": 10.653}, "sites": [["Sr", "24e", 0.2403, 0, 0], ["In", "8c", 0.25, 0.25, 0.25], ["O", "4a", 0, 0, 0]], "relaxed_in": "r²SCAN", "starting_structure": "a calculated one from the Alexandria database"}, "ground_state": {"method": "r²SCAN", "program": "dft", "energy_above_hull_meV_per_atom": 53, "magnetic_order": "ferromagnetic", "kind_of_order_is_decided_in_this_method": false}, "notes_on_the_results": {"notes": ["The mean plasma frequency is 1.62 eV for the majority spin and 1.87 eV for the minority spin, which add in squares. In these sums the two spins have 0.23 and 0.46 states per eV and atom, with root-mean-square velocities of 3.79 and 3.11 × 10⁵ m/s. With one relaxation time, the current's spin polarisation is 14%, in favour of the minority spin."]}, "run_times": {"this_property": ["r²SCAN single point with band energies, 7 runs (9 atoms, 7×7×7 k-mesh, spin-polarised): from 11 s (bands at 72 k-points) to 28 s (bands at 320 k-points) on 16 vCPUs (AMD EPYC), summing to 2.2 min.", "BoltzTraP2, band interpolation and Boltzmann transport, 4 runs (9 atoms, 17 bands): from 5 s (16 irreducible k-points) to 7 s (165 irreducible k-points) on 4 vCPUs (AMD EPYC), summing to 23 s.", "Together these used 37 vCPU-minutes."]}}